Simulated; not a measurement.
{"material": "amorphous Sb₁₁Ge₆Se₇₃Te₁₀", "family": "infrared chalcogenide glasses", "design": {"base": "Se", "second": "Te", "second_percent": 10, "third": "Sb", "third_percent": 11, "fourth": "Ge", "fourth_percent": 6}, "nominal_atomic_percent": {"Ge": 6.0, "Sb": 11.0, "Se": 73.0, "Te": 10.0}, "method": "One cell of this glass, which learned potentials quenched from the melt and DFT then relaxed. One cell's values scatter about the glass's. The melts were cooled under a load, which was chosen to bring six trial glasses near their measured densities. So fast a quench leaves more disorder than a real glass has, and the composition may really crystallise or unmix. VASP then calculated the cells in r²SCAN+rVV10 at one k-point, without spin. A cell counts as relaxed if no force is over 0.15 eV/Å. A learned potential proposes how the ions follow a strain or a field, and directions in which it slides are pinned. That can leave one cell's modulus a fifth too high. The moduli are Voigt's averages, an upper bound. Neighbours are counted within 0.4 Å of the sum of their covalent radii but not across four-membered rings, and their means are over the atoms. The mean bond length averages each kind of bond's median. The formation energy is from the elements' crystals and molecules, whose runs had their own cutoff and k-meshes, with no correction. The electrons' responses are plain r²SCAN's. The spectrum is of independent electrons on a finer mesh, with the empty bands raised by HSE06's shift. Tauc's line is fitted where α is 100,000 to 400,000 per cm. The index is at 1550 nm, from that spectrum alone. The index leaves out the defects' absorption, below the Tauc gap or under 0.25 eV in r²SCAN. A nearly gapless cell's index can be a fifth from the others'.", "check_against_measurements": {"summary": "Against measurements on chalcogenide films and glasses, this method's mean error, and its root-mean-square error in a change, were: density 3% low and 4% (32 cases, and 1 with no value); Young's modulus 14% low and 20% (32 cases); index 7% high and 11% (18 cases); dielectric constant κ 4% high and 24% (8 cases, and 2 with no value); Tauc gap 22% low and 29% (27 cases). Over amorphous materials of all sorts, they were 1% high and 2% for 50 bond lengths, and 1% high and 13% for 53 coordination numbers. Between like materials the Tauc gap did no better than predicting no change. There were too few cases to judge dielectric constant κ. No formation energy or thermal conductivity was compared.", "properties": {"density": {"bar": "met", "least_change_taken_as_resolved": "10%"}, "Young's modulus": {"bar": "missed, with an error in a change of 20%, against a bar of 13% and 44% for predicting no change", "least_change_taken_as_resolved": "22%"}, "refractive index": {"bar": "missed, with an error in a change of 11%, against a bar of 3.5% and 22% for predicting no change", "least_change_taken_as_resolved": "13%"}, "mean bond length": {"bar": "missed, with an error in a change of 2.7% among films, against a bar of 2% and 22% for predicting no change", "least_change_taken_as_resolved": "4%"}, "mean coordination number": {"bar": "missed, with an error in a change of 13% (15% among films), against a bar of 10% and 69% for predicting no change", "least_change_taken_as_resolved": "17%"}}, "failed": {"Tauc gap, between like materials": "an error in a change of 29%, against a bar of 9% and 24% for predicting no change"}}, "atoms_in_the_cell": {"Ge": 6, "Sb": 12, "Se": 74, "Te": 10}, "density_g_per_cm3": 4.76, "youngs_modulus_gpa": 14.733, "mean_coordination": 2.314, "mean_bond_length_angstrom": 2.5, "formation_energy_ev_per_atom": -0.033, "static_dielectric_constant": 15.921, "refractive_index": 3.12, "tauc_gap_ev": 1.166, "bulk_modulus_gpa": 13.69, "shear_modulus_gpa": 5.578, "electronic_dielectric_constant": 9.244, "hse06_gap_between_levels_at_gamma_ev": 0.95, "failures": [], "structure_from_the_learned_potential": {"cubic_cell_side_angstrom": 14.676, "positions_angstrom": {"Ge": [[8.866, 13.237, 9.225], [11.826, 0.401, 8.662], [0.598, 7.176, 4.101], [12.482, 11.038, 14.105], [13.545, 12.9, 7.406], [6.172, 14.647, 9.005]], "Sb": [[13.354, 9.834, 5.616], [5.637, 4.149, 13.102], [6.164, 8.716, 3.227], [8.651, 6.059, 10.309], [4.301, 4.56, 7.772], [3.286, 6.832, 11.646], [13.436, 14.217, 12.295], [9.099, 11.062, 1.507], [7.702, 7.052, 6.34], [1.426, 1.774, 14.356], [1.632, 4.283, 2.712], [14.574, 10.555, 2.554]], "Se": [[11.903, 2.26, 2.598], [13.701, 2.666, 14.232], [13.759, 1.78, 5.8], [2.225, 3.607, 6.556], [5.956, 4.195, 2.098], [14.111, 11.87, 11.305], [12.39, 12.044, 2.844], [7.903, 1.59, 2.609], [4.207, 13.755, 8.028], [1.256, 14.161, 13.098], [11.214, 2.66, 8.455], [7.616, 10.028, 4.975], [12.049, 7.492, 6.301], [5.046, 0.454, 0.593], [12.022, 0.916, 4.482], [8.707, 3.548, 11.028], [8.723, 2.859, 4.372], [3.09, 2.974, 4.457], [13.529, 10.674, 8.14], [2.766, 14.073, 2.672], [10.975, 9.511, 0.436], [12.254, 10.522, 11.784], [0.657, 6.202, 8.978], [5.748, 2.186, 9.762], [7.999, 14.658, 7.498], [10.53, 14.382, 10.522], [7.551, 9.014, 1.064], [3.392, 10.621, 1.357], [4.987, 11.709, 0.083], [7.0, 5.412, 0.295], [6.958, 13.11, 10.62], [5.066, 8.099, 8.618], [11.218, 5.796, 9.441], [14.159, 14.638, 8.945], [7.112, 9.605, 10.866], [8.686, 14.107, 3.223], [7.442, 6.497, 3.808], [11.558, 7.947, 8.603], [4.578, 8.784, 13.079], [14.293, 7.615, 10.534], [7.917, 9.731, 8.595], [9.154, 6.741, 12.779], [0.161, 3.959, 9.609], [4.568, 6.942, 6.58], [3.401, 5.381, 13.812], [8.542, 14.441, 13.98], [11.003, 10.976, 4.386], [4.475, 10.341, 8.251], [10.181, 3.306, 14.572], [5.801, 5.733, 11.082], [11.34, 13.613, 6.844], [9.782, 11.094, 8.673], [2.162, 12.239, 5.762], [0.08, 10.689, 14.657], [6.634, 12.918, 3.069], [6.401, 0.454, 13.339], [4.416, 2.746, 1.07], [12.834, 3.593, 6.947], [14.639, 12.902, 5.281], [12.062, 13.379, 14.345], [2.698, 6.696, 3.119], [10.608, 4.022, 3.511], [5.914, 3.493, 6.085], [0.825, 7.775, 12.614], [1.572, 3.84, 11.477], [3.531, 8.319, 0.56], [14.324, 4.99, 4.224], [10.011, 7.352, 4.974], [3.167, 14.227, 4.965], [6.137, 11.874, 5.094], [0.952, 8.376, 6.07], [13.56, 8.15, 2.733], [12.327, 6.274, 13.33], [8.289, 12.082, 13.832]], "Te": [[0.01, 5.249, 13.609], [8.011, 4.362, 7.292], [2.855, 13.628, 10.228], [0.592, 0.749, 2.184], [2.363, 10.556, 9.681], [11.275, 5.56, 0.812], [3.793, 11.206, 12.286], [10.949, 3.083, 12.226], [9.091, 9.298, 12.42], [3.59, 1.741, 11.099]]}}, "structure_relaxed_by_dft": {"cubic_cell_side_angstrom": 14.652, "positions_angstrom": {"Ge": [[8.819, 13.255, 9.1], [11.815, 0.419, 8.652], [0.757, 7.366, 4.174], [12.507, 11.083, 14.047], [13.538, 12.858, 7.451], [6.066, 14.591, 8.905]], "Sb": [[13.325, 9.845, 5.683], [5.567, 4.147, 13.234], [6.269, 8.67, 3.162], [8.666, 5.977, 10.305], [4.269, 4.415, 7.766], [3.339, 6.83, 11.696], [13.427, 14.298, 12.22], [9.095, 11.101, 1.401], [7.668, 6.972, 6.322], [1.377, 1.695, 14.485], [1.641, 4.398, 2.843], [0.069, 10.723, 2.415]], "Se": [[11.965, 2.181, 2.53], [13.651, 2.541, 14.127], [13.745, 1.906, 5.813], [2.114, 3.428, 6.652], [5.863, 4.259, 2.199], [14.081, 11.945, 11.184], [12.478, 12.163, 2.773], [7.58, 1.641, 2.715], [4.094, 13.665, 7.962], [1.291, 14.201, 12.986], [11.161, 2.662, 8.505], [7.746, 10.033, 4.856], [12.018, 7.457, 6.493], [5.128, 0.499, 0.57], [12.089, 0.915, 4.471], [8.52, 3.484, 11.11], [8.779, 2.78, 4.366], [2.933, 2.851, 4.533], [13.447, 10.644, 8.219], [2.93, 13.915, 2.634], [11.021, 9.557, 0.44], [12.227, 10.615, 11.726], [0.671, 6.404, 9.045], [5.556, 2.118, 9.74], [7.903, 0.05, 7.409], [10.437, 14.389, 10.468], [7.602, 9.0, 0.983], [3.457, 10.683, 1.367], [5.018, 11.784, 0.018], [6.949, 5.456, 0.399], [6.902, 13.037, 10.481], [5.1, 7.945, 8.614], [11.247, 5.761, 9.561], [14.156, 0.004, 8.937], [7.161, 9.603, 10.792], [8.468, 14.082, 2.968], [7.552, 6.435, 3.765], [11.443, 7.956, 8.758], [4.646, 8.808, 13.101], [14.244, 7.76, 10.641], [7.905, 9.734, 8.505], [9.111, 6.703, 12.778], [0.118, 4.179, 9.638], [4.572, 6.834, 6.561], [3.357, 5.445, 13.931], [8.611, 14.474, 13.815], [11.084, 11.13, 4.334], [4.494, 10.185, 8.266], [10.122, 3.297, 14.647], [5.731, 5.669, 11.144], [11.345, 13.611, 6.827], [9.754, 11.128, 8.508], [2.168, 12.052, 5.65], [0.156, 10.763, 14.515], [6.486, 12.823, 2.995], [6.446, 0.524, 13.254], [4.37, 2.764, 1.125], [12.701, 3.66, 6.934], [14.59, 12.748, 5.283], [12.131, 13.435, 14.33], [2.846, 6.702, 3.229], [10.568, 3.926, 3.372], [5.811, 3.411, 5.975], [0.775, 7.718, 12.72], [1.474, 3.946, 11.55], [3.638, 8.365, 0.598], [14.385, 5.209, 4.381], [10.047, 7.255, 5.067], [3.159, 14.086, 4.972], [6.17, 11.779, 5.084], [1.13, 8.609, 6.102], [13.743, 8.302, 2.719], [12.195, 6.081, 13.054], [8.387, 12.11, 13.66]], "Te": [[14.603, 5.206, 13.592], [7.81, 4.281, 7.343], [2.771, 13.471, 10.17], [0.609, 0.276, 2.169], [2.37, 10.339, 9.684], [11.365, 5.555, 0.703], [3.806, 11.208, 12.251], [10.73, 2.911, 12.286], [9.158, 9.234, 12.296], [3.419, 1.563, 11.083]]}}, "run_times": ["melt and quench on a learned NEP in LAMMPS, and an anneal on PET-MAD-S 1.6, 6 runs (97 to 102 atoms): 1,037 to 1,160 s each on 4 vCPUs (AMD EPYC).", "r²SCAN+rVV10 relaxation in VASP, 6 runs (97 to 102 atoms): 771 to 2,052 s each on 16 vCPUs (AMD EPYC, Intel Xeon).", "r²SCAN response to a field in VASP, 2 runs (97 to 102 atoms): 2,797 to 4,139 s each on 16 vCPUs (AMD EPYC).", "r²SCAN+rVV10 force constants in VASP, 2 runs (97 to 102 atoms): 708 to 983 s each on 16 vCPUs (AMD EPYC).", "r²SCAN+rVV10 elastic constants in VASP, 6 runs (97 to 102 atoms): 711 to 3,137 s each on 16 vCPUs (AMD EPYC, Intel Xeon).", "HSE06 levels in VASP, 4 runs (97 to 102 atoms): 206 to 325 s each on 16 vCPUs (AMD EPYC, Intel Xeon).", "r²SCAN optical spectrum in VASP, 4 runs (97 to 102 atoms): 402 to 988 s each on 16 vCPUs (AMD EPYC, Intel Xeon).", "r²SCAN response to a field in VASP, with no result, 2 runs: 118 to 8,631 s each on 16 vCPUs (AMD EPYC)."]}